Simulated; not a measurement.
{"formula": "NaZr2VF11", "space_group": "C2/m", "property": "refractive index and optical absorption", "method": {"name": "r²SCAN+U by independent particles, moved to HSE06's gap, without excitons, local fields, phonons or spin–orbit coupling", "program": "dft", "known_error": "We have no test on magnets, and in our tests on 54 other crystals with direct gaps over 1.2 eV, it missed the refractive index measured below the gap by 3% on average."}, "notes": ["In a magnet one shift for all transitions is crude, and those within an ion's own shell, which colour many such crystals, are missing.", "The onsets share the error of HSE06's gap. In our tests on 44 magnetic insulators of 3d metals, HSE06 missed the measured gap, mostly an edge of absorption, by 0.7 eV on average, and was usually too wide.", "The remaining notes are on the crystal's structure and ground state.", "In our tests on five chlorides and bromides, the gap in r²SCAN with a U was up to 1.5 eV too narrow. We have tested no fluoride, whose gap may be several eV too narrow.", "r²SCAN+U can choose the wrong magnetic order, or give one to a crystal that really has none."], "structure": {"cell": {"a": 9.19, "b": 6.764, "c": 7.808, "beta": 116.34}, "sites": [["Na", "2a", 0, 0, 0], ["Zr", "4i", 0.4966, 0, 0.7662], ["V", "2c", 0, 0, 0.5], ["F", "2d", 0, 0.5, 0.5], ["F", "4g", 0, 0.329, 0], ["F", "4i", 0.2511, 0, 0.6479], ["F", "4i", 0.2658, 0, 0.1068], ["F", "8j", 0.0125, 0.2064, 0.3077]], "relaxed_in": "r²SCAN+U (U = 1 eV on V)", "starting_structure": "a calculated one from the Materials Project"}, "values": {"refractive_index_at_long_wavelengths": 1.52, "electronic_permittivity": 2.31, "refractive_index_at_589_nm": 1.55, "refractive_index_at_589_nm_by_polarisation": {"along c": 1.5, "along b": 1.54, "perpendicular to the bc plane": 1.6}, "birefringence_at_long_wavelengths": 0.068, "birefringence_at_589_nm": 0.097, "abbe_number": 18, "onset_of_direct_absorption_at_1_per_μm_eV": 3.17, "onset_above_band_gap_eV": 0.01, "onset_of_direct_absorption_at_10_per_μm_eV": 3.57, "direct_absorption_at_589_nm_per_μm": 0, "efficiency_of_an_ideal_solar_cell_0.5_μm_thick_by_direct_absorption_percent": 2.6}, "ground_state": {"method": "r²SCAN+U", "program": "dft", "energy_above_hull_meV_per_atom": 0, "magnetic_order": "antiferromagnetic"}, "notes_on_the_results": {"notes": ["Every transition is moved up by 1.02 eV, which makes the least direct gap 3.17 eV, as in HSE06. That is also its band gap, to within 0.02 eV.", "The transition across r²SCAN+U's least direct gap is weak: its Kane energy 2|p|²/m is 0.04 eV, as a mean over polarisations. No transition at that point up to 3.0 eV higher has a mean Kane energy of 1 eV.", "Some polarisation reaches 1 per μm at 3.17 eV, and at 3.54 eV all of them do, a spread of 0.37 eV. The first polarisation lies nearly perpendicular to the bc plane and the last at 9° from c, 78° apart. In between, the strongest absorption falls back to 0.07 per μm, at 3.49 eV.", "Up to 10 eV, the mean ε₂, smoothed, has peaks of 1.1 at 3.7 eV, 0.19 at 4.3 eV and 2.6 at 9.2 eV.", "Sunlight (AM1.5G) offers 1.2 mA/cm² above the band gap of 3.16 eV, of which a film 500 nm thick on a mirror, with no reflection at its front, absorbs 1.0. With only the radiative loss of a perfect absorber with that gap, a film's efficiency would be 2.6%."]}, "run_times": {"this_property": ["HSE06 single point with band energies (30 atoms, 18 k-points, bands at 9 k-points, spin-polarised): 1.9 min on 16 vCPUs (AMD EPYC).", "r²SCAN+U single point with independent-particle optics, 2 runs (30 atoms, 96 k-points, spin-polarised): 47 s (1 k-point for the optics, 73 empty bands) and 80 min (122 empty bands) on 16 vCPUs (AMD EPYC).", "Together these used 22 vCPU-hours."]}}